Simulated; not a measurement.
{"material": "amorphous Hf₀.₈Dy₀.₂O₁.₉ on 4H-SiC", "family": "amorphous insulators on GaN and silicon carbide", "design": {"channel": "4H-SiC", "host": "Hf", "guest": "Dy", "share": 0.2, "nitrogen": 0}, "what": "one periodic stack of amorphous Hf₀.₈Dy₀.₂O₁.₉ and 4H-SiC(0001), with two interfaces", "formula": "Dy6Hf24C120H24O69Si120", "method": "Quenched from the melt with the learned potential PET-MAD, and partly relaxed in r²SCAN (our DFT code) with the channel's inner planes held. The barriers use this stack's line-up, HSE06 edges for the channel, and dielectric-dependent PBE0 edges for the vibrating glass. The channel is two mirrored halves, whose backs are capped with hydrogen and face each other across a gap.", "check_against_measurements": {"summary": "Barriers for holes were compared with 18 photoemission values from three groups, mostly of simple oxides on GaN. A change of insulator within one group's values was 0.63 eV off, against 1.03 eV for predicting no change, but among the metal oxides alone it was hardly better than predicting no change. Barriers for electrons failed the same check (1.6 eV off, no better than no change), and oxynitrides, the interface's own dipole and the other properties are unchecked.", "properties": {"barrier for holes": {"bar": "missed, with an error in a change of 0.63 eV, where 0.5 was allowed and predicting no change gives 1.03", "least_change_taken_as_resolved": "0.65 eV"}}, "failed": {"barrier for electrons": "an error in a change of 1.63 eV, against a bar of 0.50 and 1.60 for predicting no change"}}, "known_limit": "Against 12 measured cases on GaN and SiC, ten of this method's conduction edges were within about 0.8 eV, as often high as low. MgO's was about 3 eV too low, and that of an oxide of Al and Ti 1.5 eV too high. So a change in the barrier for electrons between insulators was no better than predicting none. Where our DFT code holds a lanthanide's 4f shell in the core, it uses pslibrary's PAW files with an added f projector. That projector was set by agreement with VASP, so a repeat in VASP isn't wholly independent.", "caveats": ["The learned potential treated Dy as Y. DFT has Dy with its 4f shell in the core, so the edges leave out any 4f levels.", "By our own rule, a cell is partly crystallised if its cations' strongest Bragg peak is over half a perfect crystal's. Glassy ones have 0.15 to 0.4 of it, and some lie between.", "The hybrid's gaps of these glasses can miss those of real films by about 2 eV either way. Silica's is 9.9 eV against a measured 8.9 (Afanas'ev and Stesmans, 2000), and MgO's barriers on GaN are 2.3 eV for holes and 0.1 for electrons, against a measured 1.2 and 2.8 (Supardan and colleagues, 2019)."], "against_photoemission": "This very pair wasn't compared. In the check's HfO₂ on 4H-SiC, the insulator's conduction edge over the channel's valence edge is 0.23 eV above one group's measured value, and the barrier for holes is 0.57 eV above one group's measured value. This design may miss by another amount.", "quench_ps": 13.8, "partly_crystallised": false, "strongest_bragg_peak_of_the_cations": 0.442, "barriers_ev": {"electrons": 0.938, "holes": 2.129}, "r2scan_gap_at_one_k_point_ev": 3.143, "largest_force_left_ev_angstrom": 0.12, "structure_from_learned_potential": {"lattice_angstrom": [[9.228, 5.328, 0.0], [-9.228, 5.328, 0.0], [0.0, 0.0, 43.3]], "sites_fractional": [["Si", 0.0006, 0.5014, 0.6336], ["Si", 0.165, 0.8327, 0.6346], ["Si", 0.9982, 0.0026, 0.6325], ["Si", 0.1665, 0.3334, 0.6326], ["Si", 0.3329, 0.6714, 0.6332], ["Si", 0.3306, 0.1646, 0.6329], ["Si", 0.4928, 0.4995, 0.6319], ["Si", 0.6632, 0.832, 0.6331], ["Si", 0.5043, 0.0047, 0.6334], ["Si", 0.6631, 0.3379, 0.6326], ["Si", 0.8287, 0.6678, 0.6348], ["Si", 0.8344, 0.1714, 0.6299], ["C", 0.1645, 0.6677, 0.6187], ["C", 0.3332, 0.9999, 0.619], ["C", 0.1659, 0.1669, 0.6182], ["C", 0.3295, 0.5016, 0.6181], ["C", 0.5007, 0.8363, 0.6186], ["C", 0.4957, 0.3328, 0.6183], ["C", 0.6635, 0.6662, 0.6187], ["C", 0.8309, 0.0005, 0.6182], ["C", 0.6676, 0.1729, 0.6182], ["C", 0.833, 0.5029, 0.6195], ["C", 0.997, 0.8338, 0.6202], ["C", 0.0019, 0.3362, 0.6179], ["Si", 0.1662, 0.6669, 0.5751], ["Si", 0.3331, 0.9996, 0.5752], ["Si", 0.1667, 0.1666, 0.5746], ["Si", 0.3325, 0.5003, 0.5747], ["Si", 0.5, 0.8337, 0.575], ["Si", 0.4991, 0.3329, 0.5746], ["Si", 0.6662, 0.6667, 0.5749], ["Si", 0.8327, 0.9996, 0.5745], ["Si", 0.6664, 0.1678, 0.5745], ["Si", 0.8335, 0.5009, 0.5752], ["Si", 0.9994, 0.833, 0.5755], ["Si", 0.0009, 0.3344, 0.5744], ["C", 0.1667, 0.5, 0.5603], ["C", 0.3333, 0.8333, 0.5603], ["C", 0.1667, 1.0, 0.5603], ["C", 0.3333, 0.3333, 0.5603], ["C", 0.5, 0.6667, 0.5603], ["C", 0.5, 0.1667, 0.5603], ["C", 0.6667, 0.5, 0.5603], ["C", 0.8333, 0.8333, 0.5603], ["C", 0.6667, 1.0, 0.5603], ["C", 0.8333, 0.3333, 0.5603], ["C", 0.0, 0.6667, 0.5603], ["C", 0.0, 0.1667, 0.5603], ["Si", 0.1667, 0.5, 0.5166], ["Si", 0.3333, 0.8333, 0.5166], ["Si", 0.1667, 1.0, 0.5166], ["Si", 0.3333, 0.3333, 0.5166], ["Si", 0.5, 0.6667, 0.5166], ["Si", 0.5, 0.1667, 0.5166], ["Si", 0.6667, 0.5, 0.5166], ["Si", 0.8333, 0.8333, 0.5166], ["Si", 0.6667, 1.0, 0.5166], ["Si", 0.8333, 0.3333, 0.5166], ["Si", 0.0, 0.6667, 0.5166], ["Si", 0.0, 0.1667, 0.5166], ["C", 0.1667, 0.6667, 0.502], ["C", 0.3333, 0.0, 0.502], ["C", 0.1667, 0.1667, 0.502], ["C", 0.3333, 0.5, 0.502], ["C", 0.5, 0.8333, 0.502], ["C", 0.5, 0.3333, 0.502], ["C", 0.6667, 0.6667, 0.502], ["C", 0.8333, 0.0, 0.502], ["C", 0.6667, 0.1667, 0.502], ["C", 0.8333, 0.5, 0.502], ["C", 0.0, 0.8333, 0.502], ["C", 0.0, 0.3333, 0.502], ["Si", 0.1667, 0.6667, 0.4584], ["Si", 0.3333, 0.0, 0.4584], ["Si", 0.1667, 0.1667, 0.4584], ["Si", 0.3333, 0.5, 0.4584], ["Si", 0.5, 0.8333, 0.4584], ["Si", 0.5, 0.3333, 0.4584], ["Si", 0.6667, 0.6667, 0.4584], ["Si", 0.8333, 0.0, 0.4584], ["Si", 0.6667, 0.1667, 0.4584], ["Si", 0.8333, 0.5, 0.4584], ["Si", 0.0, 0.8333, 0.4584], ["Si", 0.0, 0.3333, 0.4584], ["C", 1.0, 0.5, 0.444], ["C", 0.1667, 0.8333, 0.444], ["C", 0.0, 0.0, 0.444], ["C", 0.1667, 0.3333, 0.444], ["C", 0.3333, 0.6667, 0.444], ["C", 0.3333, 0.1667, 0.444], ["C", 0.5, 0.5, 0.444], ["C", 0.6667, 0.8333, 0.444], ["C", 0.5, 1.0, 0.444], ["C", 0.6667, 0.3333, 0.444], ["C", 0.8333, 0.6667, 0.444], ["C", 0.8333, 0.1667, 0.444], ["Si", 1.0, 0.5, 0.4003], ["Si", 0.1667, 0.8333, 0.4003], ["Si", 0.0, 0.0, 0.4003], ["Si", 0.1667, 0.3333, 0.4003], ["Si", 0.3333, 0.6667, 0.4003], ["Si", 0.3333, 0.1667, 0.4003], ["Si", 0.5, 0.5, 0.4003], ["Si", 0.6667, 0.8333, 0.4003], ["Si", 0.5, 1.0, 0.4003], ["Si", 0.6667, 0.3333, 0.4003], ["Si", 0.8333, 0.6667, 0.4003], ["Si", 0.8333, 0.1667, 0.4003], ["C", 0.1667, 0.6667, 0.3857], ["C", 0.3333, 0.0, 0.3857], ["C", 0.1667, 0.1667, 0.3857], ["C", 0.3333, 0.5, 0.3857], ["C", 0.5, 0.8333, 0.3857], ["C", 0.5, 0.3333, 0.3857], ["C", 0.6667, 0.6667, 0.3857], ["C", 0.8333, 0.0, 0.3857], ["C", 0.6667, 0.1667, 0.3857], ["C", 0.8333, 0.5, 0.3857], ["C", 0.0, 0.8333, 0.3857], ["C", 0.0, 0.3333, 0.3857], ["H", 0.1667, 0.6667, 0.361], ["H", 0.3333, 0.0, 0.361], ["H", 0.1667, 0.1667, 0.361], ["H", 0.3333, 0.5, 0.361], ["H", 0.5, 0.8333, 0.361], ["H", 0.5, 0.3333, 0.361], ["H", 0.6667, 0.6667, 0.361], ["H", 0.8333, 0.0, 0.361], ["H", 0.6667, 0.1667, 0.361], ["H", 0.8333, 0.5, 0.361], ["H", 0.0, 0.8333, 0.361], ["H", 0.0, 0.3333, 0.361], ["Si", 0.0017, 0.5, 0.0003], ["Si", 0.1652, 0.8334, 0.0002], ["Si", 0.0019, 0.0019, 1.0], ["Si", 0.1672, 0.334, 0.9999], ["Si", 0.3355, 0.6657, 0.0013], ["Si", 0.3351, 0.1668, 0.9994], ["Si", 0.5021, 0.5005, 0.0006], ["Si", 0.6691, 0.8324, 0.001], ["Si", 0.5034, 0.0006, 0.0003], ["Si", 0.6699, 0.3339, 0.9994], ["Si", 0.835, 0.6661, 0.0008], ["Si", 0.8365, 0.1683, 0.9989], ["C", 0.1686, 0.668, 0.0147], ["C", 0.3343, 0.9999, 0.0138], ["C", 0.1685, 0.1674, 0.0141], ["C", 0.3347, 0.4988, 0.0147], ["C", 0.5016, 0.8331, 0.0152], ["C", 0.5024, 0.3331, 0.0139], ["C", 0.6683, 0.6654, 0.0151], ["C", 0.8358, 0.002, 0.0142], ["C", 0.6701, 0.1684, 0.014], ["C", 0.8344, 0.4995, 0.0146], ["C", 0.0, 0.8346, 0.0147], ["C", 0.0011, 0.3331, 0.0145], ["Si", 0.167, 0.6671, 0.0582], ["Si", 0.3334, 0.9999, 0.0578], ["Si", 0.1669, 0.1668, 0.0579], ["Si", 0.3334, 0.4996, 0.0583], ["Si", 0.5001, 0.8334, 0.0584], ["Si", 0.5005, 0.3332, 0.0579], ["Si", 0.6668, 0.6663, 0.0584], ["Si", 0.8339, 0.0008, 0.058], ["Si", 0.6676, 0.1673, 0.0579], ["Si", 0.8332, 0.4996, 0.0582], ["Si", 0.9999, 0.8337, 0.0583], ["Si", 1.0, 0.3331, 0.058], ["C", 0.1667, 0.5, 0.0726], ["C", 0.3333, 0.8333, 0.0726], ["C", 0.1667, 1.0, 0.0726], ["C", 0.3333, 0.3333, 0.0726], ["C", 0.5, 0.6667, 0.0726], ["C", 0.5, 0.1667, 0.0726], ["C", 0.6667, 0.5, 0.0726], ["C", 0.8333, 0.8333, 0.0726], ["C", 0.6667, 1.0, 0.0726], ["C", 0.8333, 0.3333, 0.0726], ["C", 0.0, 0.6667, 0.0726], ["C", 0.0, 0.1667, 0.0726], ["Si", 0.1667, 0.5, 0.1163], ["Si", 0.3333, 0.8333, 0.1163], ["Si", 0.1667, 1.0, 0.1163], ["Si", 0.3333, 0.3333, 0.1163], ["Si", 0.5, 0.6667, 0.1163], ["Si", 0.5, 0.1667, 0.1163], ["Si", 0.6667, 0.5, 0.1163], ["Si", 0.8333, 0.8333, 0.1163], ["Si", 0.6667, 1.0, 0.1163], ["Si", 0.8333, 0.3333, 0.1163], ["Si", 0.0, 0.6667, 0.1163], ["Si", 0.0, 0.1667, 0.1163], ["C", 0.1667, 0.6667, 0.1309], ["C", 0.3333, 0.0, 0.1309], ["C", 0.1667, 0.1667, 0.1309], ["C", 0.3333, 0.5, 0.1309], ["C", 0.5, 0.8333, 0.1309], ["C", 0.5, 0.3333, 0.1309], ["C", 0.6667, 0.6667, 0.1309], ["C", 0.8333, 0.0, 0.1309], ["C", 0.6667, 0.1667, 0.1309], ["C", 0.8333, 0.5, 0.1309], ["C", 0.0, 0.8333, 0.1309], ["C", 0.0, 0.3333, 0.1309], ["Si", 0.1667, 0.6667, 0.1745], ["Si", 0.3333, 0.0, 0.1745], ["Si", 0.1667, 0.1667, 0.1745], ["Si", 0.3333, 0.5, 0.1745], ["Si", 0.5, 0.8333, 0.1745], ["Si", 0.5, 0.3333, 0.1745], ["Si", 0.6667, 0.6667, 0.1745], ["Si", 0.8333, 0.0, 0.1745], ["Si", 0.6667, 0.1667, 0.1745], ["Si", 0.8333, 0.5, 0.1745], ["Si", 0.0, 0.8333, 0.1745], ["Si", 0.0, 0.3333, 0.1745], ["C", 1.0, 0.5, 0.1889], ["C", 0.1667, 0.8333, 0.1889], ["C", 0.0, 0.0, 0.1889], ["C", 0.1667, 0.3333, 0.1889], ["C", 0.3333, 0.6667, 0.1889], ["C", 0.3333, 0.1667, 0.1889], ["C", 0.5, 0.5, 0.1889], ["C", 0.6667, 0.8333, 0.1889], ["C", 0.5, 1.0, 0.1889], ["C", 0.6667, 0.3333, 0.1889], ["C", 0.8333, 0.6667, 0.1889], ["C", 0.8333, 0.1667, 0.1889], ["Si", 1.0, 0.5, 0.2326], ["Si", 0.1667, 0.8333, 0.2326], ["Si", 0.0, 0.0, 0.2326], ["Si", 0.1667, 0.3333, 0.2326], ["Si", 0.3333, 0.6667, 0.2326], ["Si", 0.3333, 0.1667, 0.2326], ["Si", 0.5, 0.5, 0.2326], ["Si", 0.6667, 0.8333, 0.2326], ["Si", 0.5, 1.0, 0.2326], ["Si", 0.6667, 0.3333, 0.2326], ["Si", 0.8333, 0.6667, 0.2326], ["Si", 0.8333, 0.1667, 0.2326], ["C", 0.1667, 0.6667, 0.2472], ["C", 0.3333, 0.0, 0.2472], ["C", 0.1667, 0.1667, 0.2472], ["C", 0.3333, 0.5, 0.2472], ["C", 0.5, 0.8333, 0.2472], ["C", 0.5, 0.3333, 0.2472], ["C", 0.6667, 0.6667, 0.2472], ["C", 0.8333, 0.0, 0.2472], ["C", 0.6667, 0.1667, 0.2472], ["C", 0.8333, 0.5, 0.2472], ["C", 0.0, 0.8333, 0.2472], ["C", 0.0, 0.3333, 0.2472], ["H", 0.1667, 0.6667, 0.2719], ["H", 0.3333, 0.0, 0.2719], ["H", 0.1667, 0.1667, 0.2719], ["H", 0.3333, 0.5, 0.2719], ["H", 0.5, 0.8333, 0.2719], ["H", 0.5, 0.3333, 0.2719], ["H", 0.6667, 0.6667, 0.2719], ["H", 0.8333, 0.0, 0.2719], ["H", 0.6667, 0.1667, 0.2719], ["H", 0.8333, 0.5, 0.2719], ["H", 0.0, 0.8333, 0.2719], ["H", 0.0, 0.3333, 0.2719], ["Hf", 0.0068, 0.2383, 0.755], ["O", 0.6746, 0.8383, 0.6714], ["Hf", 0.3372, 0.4657, 0.9293], ["O", 0.1236, 0.6894, 0.7802], ["O", 0.7515, 0.1198, 0.7268], ["Hf", 0.718, 0.2173, 0.9234], ["O", 0.2421, 0.074, 0.7327], ["O", 0.3363, 0.167, 0.9617], ["O", 0.6908, 0.1119, 0.8338], ["Hf", 0.8088, 0.013, 0.6944], ["O", 0.6574, 0.3528, 0.6713], ["O", 0.1802, 0.9759, 0.9022], ["O", 0.2996, 0.4958, 0.8584], ["O", 0.333, 0.6746, 0.6703], ["O", 0.8023, 0.4978, 0.7951], ["O", 0.7766, 0.6909, 0.9096], ["Hf", 0.0827, 0.416, 0.8675], ["Hf", 0.1719, 0.1652, 0.7014], ["Hf", 0.4933, 0.0845, 0.8353], ["O", 0.6605, 0.6041, 0.8495], ["O", 0.7588, 0.415, 0.9019], ["O", 0.9752, 0.0769, 0.7245], ["O", 0.994, 0.4169, 0.7365], ["Hf", 0.6201, 0.7654, 0.8102], ["Hf", 0.6179, 0.4191, 0.7707], ["O", 0.9205, 0.9661, 0.9037], ["O", 0.5036, 0.4987, 0.9623], ["O", 0.1981, 0.2538, 0.9104], ["Hf", 0.5374, 0.8583, 0.9355], ["O", 0.9471, 0.7607, 0.8558], ["O", 0.7273, 0.4377, 0.7308], ["Hf", 0.7883, 0.8016, 0.87], ["Dy", 0.1934, 0.513, 0.7008], ["O", 0.84, 0.1769, 0.6686], ["Dy", 0.345, 0.9791, 0.6996], ["O", 0.8052, 0.6566, 0.6729], ["Dy", 0.7893, 0.4908, 0.8509], ["O", 0.0281, 0.1158, 0.7878], ["O", 0.3365, 0.66, 0.9631], ["Dy", 0.4434, 0.4209, 0.8409], ["O", 0.3901, 0.9112, 0.8611], ["Hf", 0.3454, 0.1651, 0.9171], ["O", 0.5738, 0.7884, 0.8538], ["Hf", 0.6716, 0.4993, 0.9307], ["Hf", 0.3575, 0.488, 0.7674], ["O", 0.5574, 0.3004, 0.8435], ["O", 0.472, 0.396, 0.908], ["O", 0.1683, 0.3262, 0.671], ["Hf", 0.9836, 0.4796, 0.7876], ["O", 0.0295, 0.2259, 0.8494], ["O", 0.5182, 0.1562, 0.9072], ["Hf", 0.1584, 0.6603, 0.9355], ["O", 0.4453, 0.9348, 0.7398], ["O", 0.9996, 0.4863, 0.6716], ["Dy", 0.2193, 0.091, 0.7858], ["Hf", 0.3765, 0.7139, 0.8742], ["O", 0.835, 0.6644, 0.9627], ["O", 0.1686, 0.8346, 0.6719], ["O", 0.1451, 0.8243, 0.9623], ["O", 0.5515, 0.2124, 0.7776], ["O", 0.6805, 0.0189, 0.911], ["O", 0.4436, 0.9522, 0.7978], ["Hf", 0.9919, 0.1575, 0.9272], ["O", 0.2112, 0.3318, 0.7321], ["O", 0.6676, 0.8278, 0.9638], ["O", 0.4831, 0.4901, 0.6697], ["O", 0.5151, 0.4841, 0.7364], ["O", 0.4025, 0.6666, 0.7984], ["O", 0.518, 0.0035, 0.963], ["O", 0.5701, 0.5689, 0.7927], ["O", 0.1683, 0.6556, 0.8603], ["O", 0.6807, 0.9282, 0.7811], ["O", 0.1674, 0.3346, 0.962], ["O", 0.956, 0.4341, 0.8339], ["O", 0.6773, 0.3399, 0.9607], ["Hf", 0.622, 0.0718, 0.7669], ["O", 0.1899, 0.5163, 0.9099], ["Hf", 0.1633, 0.8464, 0.865], ["O", 0.8457, 0.1753, 0.9606], ["O", 0.0382, 0.7043, 0.9082], ["O", 0.0033, 0.0038, 0.9614], ["Dy", 0.8184, 0.3335, 0.7021], ["Hf", 0.8749, 0.1161, 0.8206], ["O", 0.3192, 0.1564, 0.6716], ["O", 0.2508, 0.0149, 0.8311], ["O", 0.826, 0.9113, 0.8294], ["Hf", 0.9781, 0.8337, 0.9303], ["O", 0.3449, 0.8082, 0.9138], ["O", 0.4825, 0.6665, 0.9103], ["O", 0.333, 0.6317, 0.7402], ["O", 0.1444, 0.4161, 0.7841], ["O", 0.9951, 0.0209, 0.6709], ["Hf", 0.3302, 0.7718, 0.7718], ["O", 0.0084, 0.5065, 0.9631], ["Hf", 0.6369, 0.508, 0.6969], ["O", 0.5222, 0.0221, 0.6705], ["O", 0.9273, 0.2793, 0.903], ["O", 0.8485, 0.2347, 0.7831], ["O", 0.3615, 0.3186, 0.7927]]}, "structure_after_r2scan": {"lattice_angstrom": [[9.228, 5.328, 0.0], [-9.228, 5.328, 0.0], [0.0, 0.0, 43.3]], "sites_fractional": [["Si", 0.999, 0.4984, 0.6335], ["Si", 0.1638, 0.83, 0.6345], ["Si", 0.9972, 0.0002, 0.6323], ["Si", 0.1656, 0.3311, 0.6323], ["Si", 0.332, 0.6692, 0.6332], ["Si", 0.3299, 0.1623, 0.6326], ["Si", 0.4925, 0.497, 0.6319], ["Si", 0.6622, 0.8298, 0.6328], ["Si", 0.503, 0.0026, 0.6332], ["Si", 0.6622, 0.3351, 0.6322], ["Si", 0.8273, 0.6645, 0.635], ["Si", 0.8332, 0.168, 0.6299], ["C", 0.1634, 0.6654, 0.6186], ["C", 0.332, 0.9976, 0.6189], ["C", 0.1651, 0.1648, 0.6181], ["C", 0.3295, 0.4999, 0.6182], ["C", 0.4995, 0.8343, 0.6185], ["C", 0.495, 0.3308, 0.6182], ["C", 0.6627, 0.6641, 0.6187], ["C", 0.8301, 0.9982, 0.6179], ["C", 0.667, 0.1704, 0.618], ["C", 0.8322, 0.5008, 0.6194], ["C", 0.9959, 0.8314, 0.6202], ["C", 0.0006, 0.3335, 0.6178], ["Si", 0.1659, 0.6664, 0.5752], ["Si", 0.333, 0.9991, 0.5752], ["Si", 0.1665, 0.1662, 0.5746], ["Si", 0.3325, 0.5001, 0.5747], ["Si", 0.4997, 0.8333, 0.575], ["Si", 0.4989, 0.3324, 0.5746], ["Si", 0.6661, 0.6662, 0.575], ["Si", 0.8326, 0.9992, 0.5744], ["Si", 0.6664, 0.1675, 0.5745], ["Si", 0.8335, 0.5006, 0.5753], ["Si", 0.999, 0.8324, 0.5756], ["Si", 0.0007, 0.3339, 0.5745], ["C", 0.1667, 0.5, 0.5603], ["C", 0.3333, 0.8333, 0.5603], ["C", 0.1667, 1.0, 0.5603], ["C", 0.3333, 0.3333, 0.5603], ["C", 0.5, 0.6667, 0.5603], ["C", 0.5, 0.1667, 0.5603], ["C", 0.6667, 0.5, 0.5603], ["C", 0.8333, 0.8333, 0.5603], ["C", 0.6667, 1.0, 0.5603], ["C", 0.8333, 0.3333, 0.5603], ["C", 0.0, 0.6667, 0.5603], ["C", 0.0, 0.1667, 0.5603], ["Si", 0.1667, 0.5, 0.5166], ["Si", 0.3333, 0.8333, 0.5166], ["Si", 0.1667, 1.0, 0.5166], ["Si", 0.3333, 0.3333, 0.5166], ["Si", 0.5, 0.6667, 0.5166], ["Si", 0.5, 0.1667, 0.5166], ["Si", 0.6667, 0.5, 0.5166], ["Si", 0.8333, 0.8333, 0.5166], ["Si", 0.6667, 1.0, 0.5166], ["Si", 0.8333, 0.3333, 0.5166], ["Si", 0.0, 0.6667, 0.5166], ["Si", 0.0, 0.1667, 0.5166], ["C", 0.1667, 0.6667, 0.502], ["C", 0.3333, 0.0, 0.502], ["C", 0.1667, 0.1667, 0.502], ["C", 0.3333, 0.5, 0.502], ["C", 0.5, 0.8333, 0.502], ["C", 0.5, 0.3333, 0.502], ["C", 0.6667, 0.6667, 0.502], ["C", 0.8333, 0.0, 0.502], ["C", 0.6667, 0.1667, 0.502], ["C", 0.8333, 0.5, 0.502], ["C", 0.0, 0.8333, 0.502], ["C", 0.0, 0.3333, 0.502], ["Si", 0.1667, 0.6667, 0.4584], ["Si", 0.3333, 0.0, 0.4584], ["Si", 0.1667, 0.1667, 0.4584], ["Si", 0.3333, 0.5, 0.4584], ["Si", 0.5, 0.8333, 0.4584], ["Si", 0.5, 0.3333, 0.4584], ["Si", 0.6667, 0.6667, 0.4584], ["Si", 0.8333, 0.0, 0.4584], ["Si", 0.6667, 0.1667, 0.4584], ["Si", 0.8333, 0.5, 0.4584], ["Si", 0.0, 0.8333, 0.4584], ["Si", 0.0, 0.3333, 0.4584], ["C", 1.0, 0.5, 0.444], ["C", 0.1667, 0.8333, 0.444], ["C", 0.0, 0.0, 0.444], ["C", 0.1667, 0.3333, 0.444], ["C", 0.3333, 0.6667, 0.444], ["C", 0.3333, 0.1667, 0.444], ["C", 0.5, 0.5, 0.444], ["C", 0.6667, 0.8333, 0.444], ["C", 0.5, 1.0, 0.444], ["C", 0.6667, 0.3333, 0.444], ["C", 0.8333, 0.6667, 0.444], ["C", 0.8333, 0.1667, 0.444], ["Si", 1.0, 0.5, 0.4003], ["Si", 0.1667, 0.8333, 0.4003], ["Si", 0.0, 0.0, 0.4003], ["Si", 0.1667, 0.3333, 0.4003], ["Si", 0.3333, 0.6667, 0.4003], ["Si", 0.3333, 0.1667, 0.4003], ["Si", 0.5, 0.5, 0.4003], ["Si", 0.6667, 0.8333, 0.4003], ["Si", 0.5, 1.0, 0.4003], ["Si", 0.6667, 0.3333, 0.4003], ["Si", 0.8333, 0.6667, 0.4003], ["Si", 0.8333, 0.1667, 0.4003], ["C", 0.1667, 0.6667, 0.3857], ["C", 0.3333, 0.0, 0.3857], ["C", 0.1667, 0.1667, 0.3857], ["C", 0.3333, 0.5, 0.3857], ["C", 0.5, 0.8333, 0.3857], ["C", 0.5, 0.3333, 0.3857], ["C", 0.6667, 0.6667, 0.3857], ["C", 0.8333, 0.0, 0.3857], ["C", 0.6667, 0.1667, 0.3857], ["C", 0.8333, 0.5, 0.3857], ["C", 0.0, 0.8333, 0.3857], ["C", 0.0, 0.3333, 0.3857], ["H", 0.1667, 0.6667, 0.361], ["H", 0.3333, 0.0, 0.361], ["H", 0.1667, 0.1667, 0.361], ["H", 0.3333, 0.5, 0.361], ["H", 0.5, 0.8333, 0.361], ["H", 0.5, 0.3333, 0.361], ["H", 0.6667, 0.6667, 0.361], ["H", 0.8333, 0.0, 0.361], ["H", 0.6667, 0.1667, 0.361], ["H", 0.8333, 0.5, 0.361], ["H", 0.0, 0.8333, 0.361], ["H", 0.0, 0.3333, 0.361], ["Si", 0.0017, 0.4997, 0.0002], ["Si", 0.1654, 0.8334, 0.0002], ["Si", 0.002, 0.0015, 1.0], ["Si", 0.1673, 0.3338, 0.9998], ["Si", 0.3358, 0.6659, 0.0012], ["Si", 0.3352, 0.1666, 0.9995], ["Si", 0.5023, 0.5004, 0.0005], ["Si", 0.6692, 0.8323, 0.0007], ["Si", 0.5037, 0.0007, 0.0002], ["Si", 0.6699, 0.3338, 0.9996], ["Si", 0.8349, 0.6659, 0.0008], ["Si", 0.8366, 0.1682, 0.9991], ["C", 0.1687, 0.6679, 0.0146], ["C", 0.3346, 0.9998, 0.0137], ["C", 0.1687, 0.1674, 0.014], ["C", 0.3349, 0.4989, 0.0145], ["C", 0.5018, 0.8332, 0.015], ["C", 0.5024, 0.3331, 0.0139], ["C", 0.6684, 0.6656, 0.0149], ["C", 0.8358, 0.0016, 0.0141], ["C", 0.67, 0.1683, 0.0139], ["C", 0.8348, 0.4996, 0.0145], ["C", 0.0002, 0.8344, 0.0145], ["C", 0.0014, 0.3332, 0.0145], ["Si", 0.1671, 0.667, 0.0581], ["Si", 0.3334, 0.9997, 0.0578], ["Si", 0.1669, 0.1667, 0.0579], ["Si", 0.3335, 0.4995, 0.0582], ["Si", 0.5001, 0.8333, 0.0583], ["Si", 0.5005, 0.3332, 0.0578], ["Si", 0.6668, 0.6662, 0.0583], ["Si", 0.8339, 0.0006, 0.0579], ["Si", 0.6676, 0.1672, 0.0578], ["Si", 0.8333, 0.4996, 0.0581], ["Si", 0.9998, 0.8336, 0.0582], ["Si", 0.0, 0.333, 0.058], ["C", 0.1667, 0.5, 0.0726], ["C", 0.3333, 0.8333, 0.0726], ["C", 0.1667, 1.0, 0.0726], ["C", 0.3333, 0.3333, 0.0726], ["C", 0.5, 0.6667, 0.0726], ["C", 0.5, 0.1667, 0.0726], ["C", 0.6667, 0.5, 0.0726], ["C", 0.8333, 0.8333, 0.0726], ["C", 0.6667, 1.0, 0.0726], ["C", 0.8333, 0.3333, 0.0726], ["C", 0.0, 0.6667, 0.0726], ["C", 0.0, 0.1667, 0.0726], ["Si", 0.1667, 0.5, 0.1163], ["Si", 0.3333, 0.8333, 0.1163], ["Si", 0.1667, 1.0, 0.1163], ["Si", 0.3333, 0.3333, 0.1163], ["Si", 0.5, 0.6667, 0.1163], ["Si", 0.5, 0.1667, 0.1163], ["Si", 0.6667, 0.5, 0.1163], ["Si", 0.8333, 0.8333, 0.1163], ["Si", 0.6667, 1.0, 0.1163], ["Si", 0.8333, 0.3333, 0.1163], ["Si", 0.0, 0.6667, 0.1163], ["Si", 0.0, 0.1667, 0.1163], ["C", 0.1667, 0.6667, 0.1309], ["C", 0.3333, 0.0, 0.1309], ["C", 0.1667, 0.1667, 0.1309], ["C", 0.3333, 0.5, 0.1309], ["C", 0.5, 0.8333, 0.1309], ["C", 0.5, 0.3333, 0.1309], ["C", 0.6667, 0.6667, 0.1309], ["C", 0.8333, 0.0, 0.1309], ["C", 0.6667, 0.1667, 0.1309], ["C", 0.8333, 0.5, 0.1309], ["C", 0.0, 0.8333, 0.1309], ["C", 0.0, 0.3333, 0.1309], ["Si", 0.1667, 0.6667, 0.1745], ["Si", 0.3333, 0.0, 0.1745], ["Si", 0.1667, 0.1667, 0.1745], ["Si", 0.3333, 0.5, 0.1745], ["Si", 0.5, 0.8333, 0.1745], ["Si", 0.5, 0.3333, 0.1745], ["Si", 0.6667, 0.6667, 0.1745], ["Si", 0.8333, 0.0, 0.1745], ["Si", 0.6667, 0.1667, 0.1745], ["Si", 0.8333, 0.5, 0.1745], ["Si", 0.0, 0.8333, 0.1745], ["Si", 0.0, 0.3333, 0.1745], ["C", 1.0, 0.5, 0.1889], ["C", 0.1667, 0.8333, 0.1889], ["C", 0.0, 0.0, 0.1889], ["C", 0.1667, 0.3333, 0.1889], ["C", 0.3333, 0.6667, 0.1889], ["C", 0.3333, 0.1667, 0.1889], ["C", 0.5, 0.5, 0.1889], ["C", 0.6667, 0.8333, 0.1889], ["C", 0.5, 1.0, 0.1889], ["C", 0.6667, 0.3333, 0.1889], ["C", 0.8333, 0.6667, 0.1889], ["C", 0.8333, 0.1667, 0.1889], ["Si", 1.0, 0.5, 0.2326], ["Si", 0.1667, 0.8333, 0.2326], ["Si", 0.0, 0.0, 0.2326], ["Si", 0.1667, 0.3333, 0.2326], ["Si", 0.3333, 0.6667, 0.2326], ["Si", 0.3333, 0.1667, 0.2326], ["Si", 0.5, 0.5, 0.2326], ["Si", 0.6667, 0.8333, 0.2326], ["Si", 0.5, 1.0, 0.2326], ["Si", 0.6667, 0.3333, 0.2326], ["Si", 0.8333, 0.6667, 0.2326], ["Si", 0.8333, 0.1667, 0.2326], ["C", 0.1667, 0.6667, 0.2472], ["C", 0.3333, 0.0, 0.2472], ["C", 0.1667, 0.1667, 0.2472], ["C", 0.3333, 0.5, 0.2472], ["C", 0.5, 0.8333, 0.2472], ["C", 0.5, 0.3333, 0.2472], ["C", 0.6667, 0.6667, 0.2472], ["C", 0.8333, 0.0, 0.2472], ["C", 0.6667, 0.1667, 0.2472], ["C", 0.8333, 0.5, 0.2472], ["C", 0.0, 0.8333, 0.2472], ["C", 0.0, 0.3333, 0.2472], ["H", 0.1667, 0.6667, 0.2719], ["H", 0.3333, 0.0, 0.2719], ["H", 0.1667, 0.1667, 0.2719], ["H", 0.3333, 0.5, 0.2719], ["H", 0.5, 0.8333, 0.2719], ["H", 0.5, 0.3333, 0.2719], ["H", 0.6667, 0.6667, 0.2719], ["H", 0.8333, 0.0, 0.2719], ["H", 0.6667, 0.1667, 0.2719], ["H", 0.8333, 0.5, 0.2719], ["H", 0.0, 0.8333, 0.2719], ["H", 0.0, 0.3333, 0.2719], ["Hf", 0.0073, 0.2353, 0.7545], ["O", 0.6732, 0.8356, 0.6709], ["Hf", 0.3383, 0.4659, 0.9291], ["O", 0.1196, 0.6818, 0.7794], ["O", 0.7463, 0.1111, 0.7266], ["Hf", 0.7201, 0.2173, 0.9238], ["O", 0.2431, 0.0731, 0.732], ["O", 0.3366, 0.167, 0.9617], ["O", 0.6887, 0.1065, 0.8315], ["Hf", 0.8063, 0.0064, 0.6946], ["O", 0.6556, 0.3475, 0.6707], ["O", 0.1826, 0.9771, 0.9017], ["O", 0.2986, 0.4932, 0.8583], ["O", 0.3312, 0.6714, 0.6702], ["O", 0.7958, 0.4861, 0.7941], ["O", 0.7794, 0.6875, 0.909], ["Hf", 0.0828, 0.4141, 0.8674], ["Hf", 0.1703, 0.1615, 0.7006], ["Hf", 0.4917, 0.0817, 0.8333], ["O", 0.661, 0.6039, 0.8492], ["O", 0.7604, 0.4142, 0.9018], ["O", 0.9754, 0.0738, 0.7242], ["O", 0.9896, 0.4107, 0.7357], ["Hf", 0.6203, 0.7585, 0.81], ["Hf", 0.6064, 0.4025, 0.7717], ["O", 0.9216, 0.9641, 0.9037], ["O", 0.5036, 0.4987, 0.9621], ["O", 0.1984, 0.2528, 0.9102], ["Hf", 0.5377, 0.8586, 0.9352], ["O", 0.9478, 0.7597, 0.8556], ["O", 0.7033, 0.4053, 0.731], ["Hf", 0.789, 0.8005, 0.8701], ["Dy", 0.1899, 0.5077, 0.7001], ["O", 0.8376, 0.1693, 0.6685], ["Dy", 0.3427, 0.9734, 0.6995], ["O", 0.8021, 0.649, 0.6733], ["Dy", 0.7892, 0.4898, 0.851], ["O", 0.027, 0.1116, 0.7873], ["O", 0.3372, 0.661, 0.9629], ["Dy", 0.4444, 0.4199, 0.8402], ["O", 0.3906, 0.9117, 0.8606], ["Hf", 0.3464, 0.165, 0.9173], ["O", 0.5712, 0.7852, 0.8529], ["Hf", 0.6724, 0.4979, 0.9308], ["Hf", 0.357, 0.4843, 0.7666], ["O", 0.5593, 0.3004, 0.8431], ["O", 0.4731, 0.3955, 0.9077], ["O", 0.1667, 0.3229, 0.6706], ["Hf", 0.9792, 0.4728, 0.7873], ["O", 0.0279, 0.2242, 0.8488], ["O", 0.5201, 0.1577, 0.9081], ["Hf", 0.1598, 0.6599, 0.9357], ["O", 0.4414, 0.9295, 0.7402], ["O", 0.9962, 0.4812, 0.6714], ["Dy", 0.2161, 0.0849, 0.7847], ["Hf", 0.3762, 0.7127, 0.8738], ["O", 0.8349, 0.6638, 0.9625], ["O", 0.1663, 0.8303, 0.6719], ["O", 0.146, 0.8238, 0.9621], ["O", 0.5408, 0.1947, 0.7814], ["O", 0.6819, 0.0193, 0.9107], ["O", 0.4457, 0.9356, 0.7983], ["Hf", 0.9935, 0.1567, 0.9276], ["O", 0.2105, 0.3291, 0.7313], ["O", 0.6671, 0.8281, 0.9635], ["O", 0.4835, 0.4847, 0.6697], ["O", 0.516, 0.4837, 0.7369], ["O", 0.4034, 0.6593, 0.7972], ["O", 0.5185, 0.0028, 0.9628], ["O", 0.5695, 0.5595, 0.7936], ["O", 0.1684, 0.6543, 0.8598], ["O", 0.6827, 0.9201, 0.78], ["O", 0.1675, 0.3346, 0.9618], ["O", 0.9566, 0.4339, 0.8336], ["O", 0.6777, 0.3401, 0.9608], ["Hf", 0.6202, 0.0618, 0.7674], ["O", 0.192, 0.5177, 0.9095], ["Hf", 0.1653, 0.8455, 0.865], ["O", 0.8453, 0.1745, 0.9607], ["O", 0.0414, 0.7054, 0.908], ["O", 0.004, 0.0031, 0.9613], ["Dy", 0.8137, 0.324, 0.7014], ["Hf", 0.8754, 0.1115, 0.82], ["O", 0.3177, 0.1518, 0.6712], ["O", 0.251, 0.011, 0.8298], ["O", 0.8251, 0.9078, 0.8293], ["Hf", 0.9791, 0.8324, 0.9303], ["O", 0.3454, 0.808, 0.9132], ["O", 0.4841, 0.6666, 0.9099], ["O", 0.3289, 0.6258, 0.7394], ["O", 0.1426, 0.4106, 0.7836], ["O", 0.9926, 0.0168, 0.6706], ["Hf", 0.3263, 0.7634, 0.7713], ["O", 0.0087, 0.5061, 0.9629], ["Hf", 0.6341, 0.4996, 0.6971], ["O", 0.5198, 0.0205, 0.6703], ["O", 0.9303, 0.2786, 0.9032], ["O", 0.8479, 0.2297, 0.7826], ["O", 0.3617, 0.3125, 0.7913]]}, "definitions": "The barrier for holes is the channel's valence edge less the insulator's, and that for electrons is the insulator's conduction edge less the channel's. By our own rule, the glass's valence edge passes over one filled level for every 20 anions, which in oxides usually puts it 0.2 to 0.7 eV under the highest, and with nitrogen can put it further. Its conduction edge passes over up to as many empty levels that are spread over fewer than ten atoms.", "run_times": ["r²SCAN and HSE06 on the channel's crystal in our DFT code (8 atoms): 8 s on 16 vCPUs (Intel Xeon).", "melt, quench and vibrations of the glass with PET-MAD, 6 runs (87 atoms): 1,244 to 1,996 s each on 4 vCPUs (AMD EPYC).", "r²SCAN relaxation of the glass in our DFT code, 6 runs (87 atoms): 182 to 443 s each on 16 vCPUs (Intel Xeon).", "levels of the glass in our DFT code, once with HSE06 and twice with dielectric-dependent PBE0, 6 runs (87 atoms): 542 to 656 s each on 16 vCPUs (Intel Xeon).", "melt and quench of the insulator on the channel with PET-MAD, 10 runs (267 atoms): 1,197 to 1,462 s each on 16 vCPUs (AMD EPYC).", "r²SCAN relaxation of the stack in our DFT code, 10 runs (363 atoms): 322 to 644 s each on 16 vCPUs (Intel Xeon)."]}